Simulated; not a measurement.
{"formula": "CePtBi", "space_group": "F-43m", "property": "magnetic ordering temperature, exchange couplings and magnons", "method": {"name": "r²SCAN+rVV10 fit to collinear orders' energies, with a classical Monte Carlo", "program": "The DFT code and UppASD 6.0.2", "known_error": "Our tests had too few crystals with such spins to give its error."}, "notes": ["The couplings are from the energies of collinear orders, with the relaxed crystal held. 12 runs were made, in cells of up to 12 atoms. The k-meshes have 60 to 108 points.", "The Curie–Weiss temperature is much rougher than an ordering temperature, and can have the wrong sign where couplings compete.", "With the same couplings, quantum spins S would have mean-field and Curie–Weiss temperatures (S + 1)/S times as large as these classical ones.", "The remaining notes are on the crystal's structure and ground state.", "r²SCAN leaves the 4f electron of trivalent Ce at the Fermi level, which can make an insulator a metal. A partly filled 4f shell has several states in r²SCAN, and a calculation can end in one that is up to 0.1 eV per atom above the lowest.", "r²SCAN+rVV10 can choose the wrong magnetic order, or give one to a crystal that really has none."], "caution": "Some of these results are doubtful; see the notes after them.", "values": {"neel_temperature_K": null}, "structure": {"cell": {"a": 6.831}, "sites": [["Ce", "4a", 0, 0, 0], ["Pt", "4c", 0.25, 0.25, 0.25], ["Bi", "4b", 0.5, 0.5, 0.5]], "relaxed_in": "r²SCAN+rVV10", "starting_structure": "a calculated one from the Materials Project"}, "measured": ["The measured magnetic order is antiferromagnetic, type I, k = (1, 0, 0), at low temperature (quoted by Müller et al., arXiv:1406.6663, 2014).", "The measured Néel temperature is 1.1 K (quoted by Kozlova et al., arXiv:cond-mat/0502279, 2005).", "A real order can be non-collinear, or repeat over a longer distance than any of the few arrangements that are calculated."], "ground_state": {"method": "r²SCAN+rVV10", "program": "dft", "energy_above_hull_meV_per_atom": 0, "magnetic_order": "antiferromagnetic"}, "notes_on_the_results": {"notes": ["The fit is too poor for any of the figures below to be given as a value. Such a misfit comes from couplings of more than two spins, from orbitals that are filled differently in different orders, or from longer couplings than could be fitted.", "They are fitted to E = −Σ J e·e over pairs of unit vectors, so a positive J favours parallel spins. There are 3 couplings, out to 8.4 Å, which take in those of longer bonds. Of the couplings, 2 are too small to tell from none, and taken as none. The fit misses the energies by 0.43 meV per spin, where those energies span 2.3 meV per spin. The spins are Ce 1.0 μB, by the orders' net moments. Spin–orbit coupling is left out, and the functional describes the f moments of Ce badly, so what follows may be far from the truth.", "The chief couplings in meV, each with the first atom's number of such neighbours and how their spins lie: Ce–Ce −0.18 (12 at 4.83 Å, 67% opposed).", "All of one atom's couplings add up to: Ce +0.71 meV. In such a sum each counts as positive where it favours this order. In the model, parallel spins lie 1.4 meV per spin above this order, with the structure held.", "In the model this order is stable against every small turn, so no spiral, canting or other order lies lower.", "In a classical Monte Carlo (UppASD) it orders at 0.90 K, against 2.7 K in mean field. In two directions or three the order has next to no stiffness against a slow twist, since its couplings are weak there, or cancel. The Monte Carlo's figure then rests on what little holds the order together, and on the shape of the sample that was simulated, so it isn't given as a value. Whether and where the real crystal orders would also depend on quantum fluctuations and on the anisotropy, which is left out. The Curie–Weiss temperature is −8.2 K.", "Magnons, by UppASD's linear spin-wave theory without anisotropy: their band is 2.8 meV wide, and long waves travel at 1.5 km/s in the fastest direction. The long waves' speed in the slowest direction couldn't be settled.", "The remaining notes are on the crystal's structure and ground state.", "In our tests on intermetallic compounds and pnictides of trivalent Ce, HSE06 closed so narrow a gap in about half, and widened it in most others. So the gap in r²SCAN+rVV10 can be too wide as well as too narrow, and the crystal may be a metal."]}, "run_times": {"this_property": ["r²SCAN+rVV10 single point, 12 runs (spin-polarised): from 34 s (6 atoms, 108 k-points) to 4.1 min (12 atoms, 100 k-points) on 4 vCPUs (AMD EPYC), summing to 29 min.", "UppASD, classical Heisenberg Monte Carlo temperature scan with the model's ground state and spin waves (2 spins and 12 couplings per cell, supercells of some thousands of spins): 24 s on 16 vCPUs (Intel Xeon).", "Together these used 2.0 vCPU-hours."]}}